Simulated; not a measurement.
{"material": "amorphous In₅₅Zn₃₅W₁₀ oxide", "family": "amorphous oxide semiconductors", "design": {"base": "In", "second": "Zn", "second_percent": 35, "third": "W", "third_percent": 10, "fourth": null, "fourth_percent": 0}, "nominal_atomic_percent": {"In": 22.22, "O": 59.6, "W": 4.04, "Zn": 14.14}, "method": "One cell of this glass, which learned potentials quenched from the melt and DFT then relaxed. One cell's values scatter about the glass's. Springs kept the hot anions from pairing. So fast a quench leaves more disorder than a real glass has, and the composition may really crystallise or unmix. VASP then calculated the cells in r²SCAN+rVV10 at one k-point, without spin. A cell counts as relaxed if no force is over 0.15 eV/Å. A learned potential proposes how the ions follow a strain or a field, and directions in which it slides are pinned. That can leave one cell's modulus a fifth too high. The moduli are Voigt's averages, an upper bound. Neighbours are counted within 1.32 times the cation's usual distance to its three nearest anions, and their means are over the cations. The mean bond length averages each kind of bond's median. The formation energy is from the elements' crystals and molecules, whose runs had their own cutoff and k-meshes, with no correction. The electrons' responses are plain r²SCAN's. The spectrum is of independent electrons on a finer mesh, with the empty bands raised by HSE06's shift. Tauc's line is fitted where α is 30,000 to 200,000 per cm, and no gap is given where it ends well below the cells' lowest transitions. The index is at 633 nm, from ε∞ in a finite field, with that spectrum's dispersion.", "check_against_measurements": {"summary": "Against measurements on dense films and bulk glasses of oxides and oxynitrides, this method's mean error, and its root-mean-square error in a change, were: density 1% low and 5% (45 cases); Young's modulus 18% low and 21% (29 cases); index 1% high and 3% (34 cases); dielectric constant κ 3% low and 37% (76 cases); Tauc gap 13% low and 23% (31 cases, and 1 with no value). Over amorphous materials of all sorts, they were 1% high and 2% for 50 bond lengths, and 1% high and 13% for 53 coordination numbers. No formation energy or thermal conductivity was compared.", "properties": {"density": {"bar": "met", "least_change_taken_as_resolved": "12%"}, "Young's modulus": {"bar": "missed, with an error in a change of 21% (23% among films), against a bar of 11% and 64% for predicting no change", "least_change_taken_as_resolved": "26%"}, "refractive index": {"bar": "missed, with an error in a change of 4.1% among films, against a bar of 3.5% and 19% for predicting no change", "least_change_taken_as_resolved": "7%"}, "dielectric constant κ": {"bar": "missed, with an error in a change of 37% (45% among films), against a bar of 15% and 90% for predicting no change", "least_change_taken_as_resolved": "57%"}, "mean bond length": {"bar": "missed, with an error in a change of 2.7% among films, against a bar of 2% and 22% for predicting no change", "least_change_taken_as_resolved": "4%"}, "mean coordination number": {"bar": "missed, with an error in a change of 13% (15% among films), against a bar of 10% and 69% for predicting no change", "least_change_taken_as_resolved": "17%"}}}, "atoms_in_the_cell": {"In": 22, "O": 59, "W": 4, "Zn": 14}, "density_g_per_cm3": 6.533, "mean_coordination": 5.15, "mean_bond_length_angstrom": 2.073, "formation_energy_ev_per_atom": -1.771, "failures": ["It gave no elastic constants. They came out unstable, which this method's noise can cause."], "structure_from_the_learned_potential": {"cubic_cell_side_angstrom": 10.955, "positions_angstrom": {"In": [[0.887, 8.899, 2.856], [7.762, 9.0, 1.004], [5.462, 6.442, 9.917], [5.929, 6.73, 2.455], [8.944, 5.025, 1.181], [8.712, 2.073, 8.694], [5.363, 2.971, 7.837], [3.683, 4.536, 2.236], [10.008, 10.839, 6.05], [10.719, 8.173, 10.888], [4.351, 9.596, 2.906], [9.4, 0.226, 2.798], [8.876, 4.569, 6.709], [7.898, 9.263, 8.392], [8.564, 6.192, 9.357], [0.069, 7.657, 7.114], [3.263, 6.973, 4.982], [6.284, 6.935, 6.469], [4.822, 1.378, 4.496], [2.6, 6.654, 10.926], [2.85, 3.557, 10.077], [2.617, 0.842, 7.399]], "O": [[2.031, 5.421, 9.025], [9.153, 2.44, 3.676], [0.67, 8.503, 8.992], [2.203, 1.994, 0.684], [2.926, 1.304, 5.4], [5.664, 4.761, 3.066], [5.405, 7.116, 4.502], [3.463, 2.251, 8.587], [8.369, 0.151, 4.761], [10.946, 1.406, 1.903], [10.588, 7.324, 3.848], [10.207, 5.985, 10.741], [5.249, 0.695, 2.431], [3.747, 10.095, 7.992], [2.727, 0.031, 2.447], [6.411, 2.692, 4.451], [5.771, 8.669, 1.726], [8.313, 6.605, 5.559], [9.49, 8.937, 6.78], [4.168, 0.193, 0.043], [8.764, 8.309, 10.157], [10.057, 9.317, 1.689], [10.792, 4.361, 2.198], [6.912, 7.145, 8.495], [3.898, 7.878, 9.687], [2.303, 4.748, 0.727], [8.641, 5.108, 3.393], [0.692, 3.012, 9.89], [6.731, 4.678, 6.676], [9.526, 1.624, 10.592], [9.028, 4.108, 8.868], [10.422, 4.71, 5.249], [1.471, 7.973, 1.02], [0.776, 0.029, 10.402], [4.533, 6.209, 0.926], [0.69, 0.297, 7.235], [0.959, 2.68, 4.254], [7.837, 3.268, 1.159], [4.224, 6.845, 6.973], [0.132, 10.56, 4.11], [5.821, 1.288, 6.635], [9.005, 2.42, 6.638], [9.104, 0.055, 8.283], [8.028, 8.554, 3.747], [4.682, 2.892, 0.659], [7.829, 0.064, 1.453], [6.712, 2.16, 9.479], [5.154, 10.25, 4.744], [1.895, 7.869, 6.345], [2.774, 5.203, 4.039], [6.634, 9.09, 6.71], [10.079, 6.022, 7.811], [8.1, 6.96, 1.933], [7.132, 5.487, 10.764], [4.744, 4.577, 9.184], [4.065, 3.949, 6.267], [3.56, 2.579, 3.097], [6.596, 9.962, 9.972], [2.789, 8.391, 3.528]], "W": [[3.852, 1.339, 1.366], [8.861, 6.948, 3.864], [10.457, 3.645, 3.791], [0.301, 1.594, 0.129]], "Zn": [[7.046, 0.758, 10.824], [5.204, 10.376, 6.788], [1.66, 0.853, 3.874], [2.72, 3.433, 4.891], [7.088, 3.29, 2.828], [10.934, 10.31, 8.755], [7.04, 9.687, 4.893], [7.565, 1.734, 5.627], [0.105, 4.823, 9.269], [5.588, 4.456, 5.035], [6.419, 3.619, 10.803], [3.01, 8.23, 7.901], [4.673, 9.73, 9.795], [3.431, 5.217, 7.671]]}}, "structure_relaxed_by_dft": {"cubic_cell_side_angstrom": 10.918, "positions_angstrom": {"In": [[0.9, 8.862, 2.868], [7.753, 8.984, 1.001], [5.436, 6.451, 9.875], [5.932, 6.671, 2.407], [8.904, 4.99, 1.163], [8.696, 2.078, 8.675], [5.374, 2.977, 7.781], [3.648, 4.522, 2.219], [9.966, 10.823, 6.055], [10.716, 8.184, 10.848], [4.338, 9.566, 2.85], [9.365, 0.203, 2.826], [8.846, 4.562, 6.694], [7.863, 9.255, 8.367], [8.552, 6.205, 9.344], [0.078, 7.602, 7.044], [3.28, 6.949, 4.971], [6.278, 6.915, 6.459], [4.795, 1.37, 4.496], [2.574, 6.628, 10.876], [2.843, 3.537, 10.036], [2.602, 0.855, 7.4]], "O": [[2.032, 5.384, 8.978], [9.081, 2.439, 3.656], [0.731, 8.434, 8.935], [2.168, 1.978, 0.674], [2.908, 1.307, 5.401], [5.648, 4.704, 2.986], [5.431, 6.985, 4.484], [3.488, 2.248, 8.561], [8.335, 0.159, 4.77], [10.905, 1.377, 1.923], [10.596, 7.298, 3.873], [10.193, 5.981, 10.716], [5.231, 0.713, 2.429], [3.725, 10.075, 7.977], [2.702, 0.034, 2.461], [6.372, 2.691, 4.43], [5.773, 8.623, 1.709], [8.289, 6.591, 5.547], [9.475, 8.912, 6.791], [4.115, 0.151, 0.081], [8.766, 8.312, 10.113], [10.033, 9.281, 1.688], [10.757, 4.307, 2.154], [6.899, 7.142, 8.473], [3.873, 7.868, 9.661], [2.263, 4.722, 0.711], [8.647, 5.083, 3.374], [0.665, 2.947, 9.826], [6.706, 4.657, 6.652], [9.452, 1.574, 10.586], [8.973, 4.108, 8.876], [10.387, 4.716, 5.238], [1.489, 7.959, 1.032], [0.735, 10.881, 10.396], [4.492, 6.194, 0.911], [0.678, 0.332, 7.231], [0.925, 2.669, 4.268], [7.775, 3.237, 1.098], [4.226, 6.852, 6.961], [0.129, 10.501, 4.133], [5.792, 1.269, 6.596], [9.002, 2.421, 6.617], [9.07, 0.069, 8.254], [8.07, 8.566, 3.73], [4.632, 2.89, 0.647], [7.784, 0.07, 1.504], [6.686, 2.171, 9.42], [5.117, 10.186, 4.709], [1.899, 7.862, 6.288], [2.755, 5.192, 4.021], [6.62, 9.057, 6.672], [10.043, 5.998, 7.788], [8.092, 6.945, 1.944], [7.106, 5.524, 10.759], [4.766, 4.566, 9.165], [4.066, 3.95, 6.231], [3.52, 2.566, 3.08], [6.593, 9.959, 9.957], [2.812, 8.344, 3.508]], "W": [[3.817, 1.339, 1.376], [8.857, 6.935, 3.855], [10.395, 3.643, 3.772], [0.281, 1.554, 0.142]], "Zn": [[7.093, 0.819, 10.819], [5.165, 10.314, 6.748], [1.636, 0.848, 3.894], [2.69, 3.423, 4.888], [7.044, 3.198, 2.777], [10.894, 10.232, 8.708], [7.007, 9.661, 4.852], [7.541, 1.756, 5.607], [0.105, 4.789, 9.251], [5.572, 4.482, 4.966], [6.345, 3.655, 10.722], [2.95, 8.223, 7.901], [4.671, 9.714, 9.765], [3.432, 5.213, 7.631]]}}, "run_times": ["melt and quench on the learned potential PET-MAD-S 1.6 (with VASP's single points, to correct its pressure), 6 runs (99 atoms): 3,178 to 6,470 s each on 16 vCPUs (AMD EPYC).", "r²SCAN+rVV10 relaxation in VASP, 6 runs (99 atoms): 925 to 7,941 s each on 16 vCPUs (AMD EPYC, Intel Xeon).", "r²SCAN response to a field in VASP, 4 runs (99 atoms): 1,985 to 4,456 s each on 16 vCPUs (AMD EPYC, Intel Xeon).", "r²SCAN+rVV10 force constants in VASP, 4 runs (99 atoms): 1,449 to 3,118 s each on 16 vCPUs (AMD EPYC, Intel Xeon).", "r²SCAN+rVV10 elastic constants in VASP, 5 runs (99 atoms): 2,706 to 4,341 s each on 16 vCPUs (AMD EPYC, Intel Xeon).", "HSE06 levels in VASP, 4 runs (99 atoms): 310 to 383 s each on 16 vCPUs (AMD EPYC).", "r²SCAN optical spectrum in VASP, 4 runs (99 atoms): 1,165 to 2,789 s each on 16 vCPUs (AMD EPYC, Intel Xeon).", "r²SCAN+rVV10 elastic constants in VASP, with no result: 7,350 s on 16 vCPUs (Intel Xeon)."]}